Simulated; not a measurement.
{"formula": "Ca2ZrTiSi2O10", "space_group": "P-1", "property": "orbital make-up of the electronic states", "method": {"name": "r²SCAN, with Löwdin's projections of the states", "program": "our DFT code", "known_error": "In our tests on 61 crystals, our DFT code and VASP agreed within 0.05 eV on a centre and 1 point on a share nine times in ten, but another choice of orbitals often changes a share by 10 to 60% of itself, and typically moves a centre by 0.1 eV, or by 0.3 for an early metal's d and 0.7 for a metal's p."}, "notes": ["Our DFT code projects the states on free atoms' orbitals, made orthogonal by Löwdin's method, and our own script averages over energy, so counts and shares are approximate.", "A shell's centre is the mean energy of the middle 80% of its filled states, over all its element's atoms, and its marks are the means around their 10% and 90% points. Its count includes its share of the bonds, so a formally empty shell has one too.", "What a shell has below the lowest energy that is counted, as in the 2s bands of N, O and F, is left out, so its count can be short.", "Energies are from the valence-band top, and states are counted down to −12 eV. A shell may have gaps between its marks, so its centre is a mean and needn't be a level. Weight in a distant band can pull a mark far out, and the centre too.", "The shares of the highest filled and the lowest empty state are means over any states that are degenerate with them. Those within 0.3 eV can differ, since a flatter band nearby can outweigh that state.", "The rest of the states lies in shells that aren't named, such as most elements' outer s, or in no orbital, as between the atoms. Most metals' empty p shells aren't projected on, so their neighbours' counts and shares take in part of that weight.", "The empty d shell of Ca is projected on for the shares, and not for the counts.", "The d shell of Ca is wide enough to take in part of the neighbours' states, so its weight in the filled states can be too high.", "The remaining notes are on the crystal's structure and ground state.", "In a wide-gap oxide of Ti, V, Nb, Ta, Mo or W, the gap in r²SCAN is typically 0 to 15% below the measured edge of absorption, by our tests."], "values": {"filled_shells": {"Zr 4d": {"electrons_per_atom": 1.7, "centre_eV": -2.99, "lower_mark_eV": -5.0, "upper_mark_eV": -1.1}, "Ti 3d": {"electrons_per_atom": 1.9, "centre_eV": -2.85, "lower_mark_eV": -4.7, "upper_mark_eV": -0.9}, "Si 3p": {"electrons_per_atom": 0.9, "centre_eV": -3.92, "lower_mark_eV": -4.6, "upper_mark_eV": -2.0}, "O 2p": {"electrons_per_atom": 5.1, "centre_eV": -2.13, "lower_mark_eV": -4.6, "upper_mark_eV": -0.4}}, "shares_within_0.3_eV_of_the_valence_band_top_percent": {"O 2p": 95, "Ti 3d": 1, "Ca 3d": 1, "Zr 4d": 1, "the rest": 2}, "shares_within_0.3_eV_of_the_conduction_band_bottom_percent": {"Ti 3d": 85, "O 2p": 11, "Si 3p": 1, "Ca 3d": 1, "the rest": 2}, "shares_of_the_highest_filled_state_percent": {"O 2p": 96, "Zr 4d": 1, "Ca 3d": 1, "the rest": 2}, "shares_of_the_lowest_empty_state_percent": {"Ti 3d": 87, "O 2p": 7, "Si 3p": 2, "Ca 3d": 1, "Zr 4d": 1, "the rest": 3}}, "structure": {"cell": {"a": 5.415, "b": 5.583, "c": 7.252, "alpha": 104.26, "beta": 102.65, "gamma": 106.41}, "sites": [["Ca", "2i", 0.3373, 0.6684, 0.7041], ["Zr", "1a", 0, 0, 0], ["Ti", "1b", 0, 0, 0.5], ["Si", "2i", 0.323, 0.6858, 0.2556], ["O", "2i", 0.0876, 0.9294, 0.7379], ["O", "2i", 0.0943, 0.6815, 0.3733], ["O", "2i", 0.2724, 0.3915, 0.1113], ["O", "2i", 0.323, 0.8888, 0.1289], ["O", "2i", 0.3894, 0.2396, 0.5691]], "relaxed_in": "r²SCAN", "starting_structure": "a calculated one from the Materials Project"}, "ground_state": {"method": "r²SCAN", "program": "our DFT code", "energy_above_hull_meV_per_atom": 10, "magnetic_order": "none"}, "run_times": {"this_property": ["Our DFT code, r²SCAN single point with density of states, 2 runs (16 atoms, 100 k-points, 1,089-point k-mesh for the density of states): 49 to 51 s each on 16 vCPUs (AMD EPYC).", "Of these, the runs added for the analysis of the shells (methods run: r²SCAN) used 13 vCPU-minutes.", "Of these, the runs added for the analysis of the band edges (methods run: r²SCAN) used 14 vCPU-minutes.", "A calculation may also rest on runs that weren't added for it."]}}